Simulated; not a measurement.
{"material": "amorphous SiO₂/largely crystalline HfO₂ with an oxide layer of 50% Hg and 50% Zr", "family": "dipole layers between amorphous silica and largely crystalline hafnia", "design": {"dopant": "Zr", "codopant": "Hg", "share": 50}, "added_cations_1e14_per_cm2": {"Hg": 3.63, "Zr": 3.63}, "method": "Learned potentials made this structure. NEP89 quenched the two films, and PET-MAD relaxed them, and then, with every mass set to 25 u, melted the middle of the stack at 5000 K, held it at 3200 K for 4.5 ps, cooled it to 1400 K in 9 ps and then to 100 K, and relaxed it. r²SCAN at 500 eV (PAW, Γ point, dipole correction) then relaxed it for up to 12 steps, towards 0.12 eV/Å. Atoms tagged 0 stayed where the potentials put them, and those tagged 2 moved as one body. The undoped stacks' and crystalline oxides' values were calculated beforehand in the DFT code, with the same PAW files. A threshold shift is the vacuum step of a blank, which is the same stack with a layer of HfO₂, less this stack's.", "check_against_measurements": "This method missed its check: for six elements, differences between mean shifts were 0.32 V off, where 0.25 was allowed and predicting no change gives 0.44. That supports a large change's direction, and not its size. The other quantities are unchecked. No measured shift was compared for Hg. No measured shift was compared for Zr.", "limits": "There is no silicon channel, gate metal or fixed charge, and the layer was put at the interface by hand. The potentials have no explicit long-range electrostatics. PET-MAD's energies favour large dipoles more than r²SCAN's do, so it probably exaggerates differences between layers. The slab's free faces can set its gap. The melt's height is fixed by an assumed volume for each oxide, which the added thickness mostly repeats.", "note": "This is one small glass. Its step scatters from glass to glass by 0.6 to 1.2 V, depending on the layer, so only the mean of many is a prediction. A state's shares are as the DFT code divides it among the atoms, and another division would give other shares.", "zero_of_the_shifts": "The blank only adds HfO₂ to HfO₂, which should shift nothing, yet its vacuum step lies 0.26 ± 0.05 V from that of the stack with no layer, for an unknown cause. So the zero of these shifts is unsure by about that much, and those from the blank were mostly more negative than the measured ones.", "left_out_of_the_mean_because": "the gap was under 0.2 eV", "r2SCAN": {"vacuum_step_hafnia_less_silica_eV": -1.397, "slab_gap_eV": 0.03, "highest_filled_state_shares": {"O": 0.96, "Si": 0.0, "Hf": 0.03, "Hg": 0.01, "Zr": 0.01}, "lowest_empty_state_shares": {"O": 0.96, "Si": 0.0, "Hf": 0.02, "Hg": 0.01, "Zr": 0.01}, "threshold_shift_V": -0.461, "largest_force_left_eV_per_angstrom": 0.054, "dopants": {"Hg": {"effective_coordination_number": 1.83, "oxygen_bond_angstrom": 2.097, "share_of_its_oxygens_on_Si": 0.43, "share_of_its_oxygens_on_Hf": 0.43}, "Zr": {"effective_coordination_number": 4.75, "oxygen_bond_angstrom": 2.039, "share_of_its_oxygens_on_Si": 0.21, "share_of_its_oxygens_on_Hf": 0.74}}, "Si_O_Si_bridges": 45, "oxygens_on_one_Si": 6, "O_O_bonds": 0}, "structure_from_the_learned_potentials": {"cell_angstrom": [10.5, 10.5, 29.0], "elements": "O O Si O Si O O O O O Si Si O O O O O O O Si O O Si O O O O O Si O O O O Si O Si O Si O O Si O O O Si O O O Si O Si Si Si Si Si O O O O O O O O O Si Si Si Si O Si O Si Hf O O O Hf Hf O O O O O O Hf Hf O O O O O O O O O O O O O O O Hf Hf O O Hf Hf O O Hf Hf O O O Hf O O Hf Hf Hf O Hf O O O O O Hf O O Hf Hf O Hf O O O O Hf Hf O O Hf Hf Hg O O O Zr O O Hg O O Hg O Zr O O O Hg Zr Zr O", "tags": "00010011011110000011101100110101000001010110010010111111110011111000000011221221212122212111122122222211211112222122112211212112221121111212111211111111111111111111", "positions_angstrom": [[3.497, 2.172, 6.164], [4.709, 10.22, 8.491], [0.591, 2.062, 8.526], [7.402, 2.514, 9.185], [2.102, 1.363, 6.174], [1.678, 7.81, 5.066], [0.826, 2.004, 10.092], [4.277, 4.882, 12.766], [9.574, 1.588, 8.182], [8.545, 0.279, 10.334], [6.912, 3.972, 9.595], [9.337, 5.098, 11.261], [5.71, 3.944, 10.668], [1.025, 2.388, 5.508], [9.637, 4.157, 6.257], [4.038, 8.484, 5.718], [7.383, 0.137, 8.133], [5.687, 0.768, 6.324], [4.727, 8.35, 10.742], [5.133, 5.249, 11.461], [9.975, 6.32, 10.396], [10.448, 8.305, 8.799], [4.619, 1.029, 9.453], [8.172, 4.645, 10.268], [1.365, 6.654, 7.447], [8.922, 6.267, 7.877], [8.101, 8.115, 9.774], [2.354, 7.823, 9.712], [2.509, 8.99, 5.824], [9.388, 8.908, 11.987], [2.26, 10.498, 5.299], [3.358, 1.081, 10.491], [4.19, 7.248, 8.095], [8.236, 1.189, 9.001], [9.948, 6.637, 5.531], [6.011, 10.142, 7.465], [7.526, 5.428, 5.837], [3.92, 7.385, 9.722], [5.747, 3.474, 6.239], [2.655, 3.55, 14.385], [4.978, 2.168, 6.778], [4.617, 7.951, 19.981], [10.363, 3.903, 11.502], [4.911, 2.234, 8.421], [9.001, 5.64, 6.386], [5.179, 8.063, 13.577], [5.216, 6.1, 6.199], [1.629, 1.094, 7.722], [1.024, 2.802, 11.491], [0.963, 3.523, 7.886], [7.327, 5.906, 13.344], [9.32, 7.193, 9.184], [4.438, 1.068, 11.785], [3.37, 3.566, 12.966], [5.314, 8.858, 12.195], [4.18, 5.932, 10.346], [6.374, 6.127, 11.995], [2.405, 3.602, 11.65], [6.573, 4.87, 8.292], [2.074, 9.091, 7.377], [6.859, 9.258, 11.854], [5.693, 1.066, 10.696], [0.975, 1.742, 12.707], [7.224, 3.018, 17.914], [8.192, 9.276, 10.935], [6.244, 4.941, 6.685], [4.938, 7.596, 6.727], [1.471, 7.997, 8.372], [6.199, 8.6, 6.999], [1.042, 6.544, 5.848], [1.518, 5.007, 5.564], [0.704, 3.779, 6.283], [9.878, 9.065, 19.739], [4.747, 2.722, 19.374], [6.376, 6.517, 22.119], [9.876, 3.994, 21.929], [6.434, 3.896, 19.719], [8.125, 5.401, 22.411], [8.121, 9.28, 23.865], [8.084, 10.418, 20.338], [6.376, 3.992, 21.927], [9.985, 2.493, 18.571], [2.875, 6.516, 22.12], [6.084, 5.285, 18.288], [4.625, 5.402, 22.411], [1.124, 0.154, 22.397], [8.128, 6.842, 23.931], [8.061, 2.646, 20.314], [9.874, 1.273, 22.111], [1.155, 10.485, 20.152], [7.91, 5.75, 16.53], [6.423, 0.362, 18.4], [4.677, 5.206, 20.313], [4.623, 9.281, 23.869], [4.625, 6.841, 23.934], [1.097, 4.98, 20.268], [6.372, 9.244, 21.915], [4.623, 4.028, 23.88], [9.875, 6.519, 22.109], [4.623, 1.586, 23.925], [9.875, 9.247, 21.913], [6.376, 7.991, 23.501], [4.59, 6.608, 18.482], [4.654, 10.38, 20.352], [2.875, 9.242, 21.914], [8.142, 7.417, 17.529], [9.692, 4.059, 19.825], [2.947, 8.414, 15.244], [1.19, 6.49, 16.493], [1.124, 5.402, 22.41], [9.875, 7.989, 23.496], [1.126, 4.028, 23.882], [1.124, 1.585, 23.928], [9.967, 5.342, 18.292], [2.875, 7.99, 23.502], [2.874, 1.268, 22.109], [3.12, 0.288, 18.347], [4.781, 1.233, 17.557], [9.875, 2.735, 23.509], [6.374, 2.734, 23.507], [2.073, 2.749, 18.554], [2.968, 9.255, 19.741], [8.124, 4.027, 23.883], [4.964, 2.912, 16.468], [2.873, 3.992, 21.926], [10.241, 7.998, 17.882], [1.106, 7.898, 20.066], [4.623, 0.152, 22.395], [1.12, 6.84, 23.931], [6.374, 1.269, 22.113], [8.196, 1.396, 18.798], [3.091, 3.869, 19.761], [8.124, 1.585, 23.929], [1.159, 6.472, 18.61], [2.784, 7.989, 18.084], [8.083, 5.184, 20.305], [4.83, 6.326, 16.316], [1.123, 9.28, 23.868], [1.268, 8.617, 16.205], [8.124, 0.155, 22.396], [6.686, 4.815, 14.349], [8.73, 0.448, 13.964], [6.308, 9.236, 19.712], [2.875, 2.734, 23.505], [9.586, 4.197, 16.384], [8.759, 5.4, 12.719], [4.936, 10.264, 16.188], [4.313, 2.251, 12.828], [1.078, 1.047, 18.294], [1.14, 0.058, 16.584], [4.439, 10.186, 12.563], [9.419, 2.141, 14.875], [8.125, 8.034, 19.524], [7.674, 7.322, 13.976], [0.135, 10.482, 12.318], [9.673, 0.027, 18.386], [8.725, 8.97, 14.342], [0.094, 8.552, 14.646], [6.105, 8.053, 17.911], [8.097, 8.845, 16.207], [2.163, 5.128, 15.452], [6.105, 4.596, 16.308], [4.822, 8.385, 15.553], [2.928, 5.37, 18.409]]}, "structure_after_r2SCAN": {"cell_angstrom": [10.5, 10.5, 29.0], "elements": "O O Si O Si O O O O O Si Si O O O O O O O Si O O Si O O O O O Si O O O O Si O Si O Si O O Si O O O Si O O O Si O Si Si Si Si Si O O O O O O O O O Si Si Si Si O Si O Si Hf O O O Hf Hf O O O O O O Hf Hf O O O O O O O O O O O O O O O Hf Hf O O Hf Hf O O Hf Hf O O O Hf O O Hf Hf Hf O Hf O O O O O Hf O O Hf Hf O Hf O O O O Hf Hf O O Hf Hf Hg O O O Zr O O Hg O O Hg O Zr O O O Hg Zr Zr O", "tags": "00010011011110000011101100110101000001010110010010111111110011111000000011221221212122212111122122222211211112222122112211212112221121111212111211111111111111111111", "positions_angstrom": [[3.497, 2.172, 6.164], [4.709, 10.22, 8.491], [0.591, 2.062, 8.526], [7.394, 2.507, 9.187], [2.102, 1.363, 6.174], [1.678, 7.81, 5.066], [0.819, 2.048, 10.098], [4.313, 4.894, 12.756], [9.574, 1.588, 8.182], [8.551, 0.282, 10.332], [6.926, 3.973, 9.589], [9.362, 5.109, 11.246], [5.718, 3.958, 10.66], [1.025, 2.388, 5.508], [9.637, 4.157, 6.257], [4.038, 8.484, 5.718], [7.383, 0.137, 8.133], [5.687, 0.768, 6.324], [4.728, 8.369, 10.701], [5.132, 5.268, 11.426], [9.997, 6.315, 10.369], [10.448, 8.305, 8.799], [4.615, 1.03, 9.446], [8.203, 4.605, 10.279], [1.365, 6.654, 7.447], [8.922, 6.267, 7.877], [8.101, 8.103, 9.774], [2.345, 7.828, 9.715], [2.509, 8.99, 5.824], [9.392, 8.931, 11.971], [2.26, 10.498, 5.299], [3.352, 1.086, 10.49], [4.19, 7.248, 8.095], [8.236, 1.189, 9.001], [9.948, 6.637, 5.531], [6.011, 10.142, 7.465], [7.526, 5.428, 5.837], [3.905, 7.387, 9.705], [5.747, 3.474, 6.239], [2.736, 3.589, 14.424], [4.978, 2.168, 6.778], [4.595, 8.142, 19.862], [10.381, 3.93, 11.582], [4.911, 2.234, 8.421], [9.001, 5.64, 6.386], [5.173, 8.069, 13.522], [5.216, 6.1, 6.199], [1.629, 1.094, 7.722], [1.034, 2.825, 11.5], [0.963, 3.523, 7.886], [7.324, 6.002, 13.242], [9.324, 7.193, 9.168], [4.437, 1.078, 11.771], [3.404, 3.584, 12.969], [5.311, 8.876, 12.138], [4.142, 5.94, 10.348], [6.368, 6.193, 11.906], [2.416, 3.623, 11.678], [6.573, 4.87, 8.292], [2.074, 9.091, 7.377], [6.864, 9.275, 11.836], [5.692, 1.073, 10.692], [0.997, 1.742, 12.7], [7.113, 3.144, 17.77], [8.194, 9.28, 10.909], [6.244, 4.941, 6.685], [4.938, 7.596, 6.727], [1.471, 7.997, 8.372], [6.199, 8.6, 6.999], [1.042, 6.544, 5.848], [1.518, 5.007, 5.564], [0.704, 3.779, 6.283], [9.893, 9.277, 19.608], [4.694, 2.895, 19.259], [6.337, 6.727, 21.964], [9.837, 4.204, 21.774], [6.353, 4.093, 19.608], [8.087, 5.612, 22.256], [8.082, 9.491, 23.71], [8.081, 10.633, 20.168], [6.337, 4.203, 21.772], [9.95, 2.714, 18.436], [2.836, 6.727, 21.966], [6.053, 5.445, 18.148], [4.586, 5.613, 22.256], [1.085, 0.364, 22.242], [8.09, 7.052, 23.776], [8.006, 2.864, 20.12], [9.836, 1.484, 21.956], [1.115, 10.694, 19.989], [7.859, 5.886, 16.392], [6.447, 0.491, 18.25], [4.63, 5.396, 20.15], [4.584, 9.492, 23.714], [4.586, 7.052, 23.779], [1.062, 5.166, 20.082], [6.334, 9.455, 21.761], [4.584, 4.238, 23.725], [9.836, 6.73, 21.954], [4.584, 1.796, 23.771], [9.837, 9.458, 21.759], [6.337, 8.202, 23.347], [4.563, 6.774, 18.377], [4.61, 10.591, 20.132], [2.836, 9.453, 21.76], [8.189, 7.514, 17.456], [9.649, 4.298, 19.667], [2.967, 8.636, 15.157], [1.167, 6.636, 16.341], [1.085, 5.612, 22.255], [9.837, 8.2, 23.341], [1.087, 4.238, 23.727], [1.086, 1.796, 23.773], [9.86, 5.631, 18.155], [2.836, 8.201, 23.347], [2.835, 1.479, 21.955], [3.057, 0.446, 18.205], [4.786, 1.382, 17.537], [9.836, 2.946, 23.354], [6.336, 2.945, 23.353], [2.069, 2.932, 18.394], [2.921, 9.39, 19.621], [8.085, 4.238, 23.729], [5.047, 3.018, 16.386], [2.834, 4.203, 21.771], [10.273, 8.212, 17.751], [1.101, 8.088, 19.934], [4.584, 0.363, 22.24], [1.081, 7.051, 23.776], [6.336, 1.48, 21.958], [8.186, 1.558, 18.641], [3.036, 4.068, 19.63], [8.086, 1.796, 23.775], [1.138, 6.65, 18.473], [2.772, 8.142, 17.96], [8.018, 5.384, 20.132], [4.789, 6.482, 16.192], [1.085, 9.491, 23.713], [1.25, 8.754, 16.08], [8.086, 0.366, 22.241], [6.673, 4.903, 14.235], [8.628, 0.535, 13.895], [6.308, 9.378, 19.569], [2.836, 2.945, 23.35], [9.577, 4.401, 16.126], [8.771, 5.496, 12.684], [4.888, 10.382, 16.18], [4.32, 2.256, 12.829], [1.04, 1.26, 18.145], [1.173, 0.221, 16.462], [4.449, 10.197, 12.556], [9.353, 2.241, 14.742], [8.141, 8.236, 19.421], [7.639, 7.407, 13.911], [0.15, 10.507, 12.247], [9.666, 0.224, 18.2], [8.686, 9.085, 14.235], [0.086, 8.752, 14.536], [6.128, 8.164, 17.816], [8.087, 8.911, 16.121], [2.079, 5.194, 15.356], [6.085, 4.802, 16.16], [4.838, 8.487, 15.463], [2.897, 5.54, 18.254]]}, "run_times": ["melt and quench of 2 cells with the learned potential PET-MAD, 64 runs (164 atoms): 2,432 to 6,068 s each on 4 vCPUs (AMD EPYC, Intel Xeon).", "r²SCAN relaxation, 117 runs (164 atoms): 139 to 2,108 s each on 16 vCPUs (AMD EPYC, Intel Xeon).", "HSE06 single point, 2 runs (164 atoms): 415 to 482 s each on 16 vCPUs (AMD EPYC)."]}